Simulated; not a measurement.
{"formula": "Bi2Te3", "space_group": "C2/m", "property": "point defect", "of": {"defect": "Pb on Bi's site", "site": ["Bi", "4i", 0.2319, 0, 0.6937]}, "method": {"name": "DD-RSH-CAM supercell at one k-point, with the atoms held where r²SCAN+rVV10 left them after a search in PBEsol, and corrected for its size", "program": "VASP 6.6.1, with our DFT code for the band gap and the permittivities, and pydefect 0.10.1 for the correction", "known_error": "Four deep acceptors' levels were 0.4 to 1.2 eV deeper than measured."}, "notes": ["Those differ slightly, which adds to the error of any difference between the runs, and can by itself fail a check.", "Charges from +1 to −1 were calculated, in a supercell of 50 atoms whose images lie 10.2 Å apart. There, at one mean-value k-point, away from Γ, VASP relaxed eight defect structures with PBEsol, and then, with r²SCAN+rVV10, the best at each charge that the defect held. A relaxation stops, often at its first step in the second functional, once it is predicted to gain under 4 meV more in the first or 8 meV in the second, and that gain is counted. One that runs out of steps may have up to 50 meV left. The size correction (after Kumagai and Oba) uses a static permittivity of 20 to 104 by axis, from our DFT code's perturbation theory with r²SCAN. That functional gives this crystal a direct gap of only 0.52 eV, so the permittivity is a rough one, from a coarse k-mesh that avoids the points of high symmetry. Of two sites it is on the one that is lowest at a charge of −1, by 0.01 eV in PBEsol. Its other charges were started only there, and on another site its levels may differ.", "Spin–orbit coupling is left out, and could move a level in the 6p shell of Pb by half an eV or more, though hardly one in its 6s shell.", "Only the nearest neighbours are listed, so longer bonds may be left out.", "The remaining notes are on the crystal's structure and ground state.", "Without spin–orbit coupling, the gap in r²SCAN+rVV10 of a compound of Pb, Bi or Po can be far wider than the real one, as it is in PbTe and Bi₂Te₃.", "With spin–orbit coupling a gap in r²SCAN+rVV10 is usually too narrow, so it needn't be nearer the real one than the gap without."], "values": {"host_band_gap_eV": 0.41, "stable_charges": [1, -1], "transition_levels": [{"charges": "+1/-1", "above_valence_band_eV": 0.29, "below_conduction_band_eV": 0.12}]}, "structure": {"cell": {"a": 15.743, "b": 4.322, "c": 10.221, "beta": 94.42}, "sites": [["Bi", "4i", 0.0225, 0, 0.2891], ["Bi", "4i", 0.2319, 0, 0.6937], ["Te", "4i", 0.1737, 0, 0.1364], ["Te", "4i", 0.3641, 0, 0.5049], ["Te", "4i", 0.4288, 0, 0.1387]], "relaxed_in": "r²SCAN+rVV10", "starting_structure": "a calculated one from the Materials Cloud three-dimensional crystals database, as copied in the data set Massive Atomic Diversity"}, "ground_state": {"method": "r²SCAN+rVV10", "program": "our DFT code", "energy_above_hull_meV_per_atom": 66, "magnetic_order": "none"}, "notes_on_the_results": {"notes": ["VASP then ran DD-RSH-CAM on three of the defect's structures and on the perfect cell, with the atoms held. Those are the states that were stable in r²SCAN or might become so, and the hybrid hasn't tested any other charge. The valence-band top is the perfect cell's highest level, moved by r²SCAN's step from its k-point to the true top, and the gap of 0.4 eV is DD-RSH-CAM's by our DFT code. Spin–orbit coupling is left out, and may narrow that gap by up to about 1 eV. DD-RSH-CAM's share of exact exchange falls from 100% at short range to 4% at long range, which is the inverse of the crystal's electronic permittivity, and is half way between at 0.4 Å.", "As the Fermi level rises through the gap, the defect's charge goes from +1 to −1. (+1/−1) lies 0.29 eV above the valence-band top and 0.12 eV below the conduction-band bottom. It takes more than one electron at once (negative U), and there the charge 0 lies 0.12 eV higher by a hydrogen-like estimate.", "Counting from the valence-band top, the study from r²SCAN+rVV10's energies, in HSE06's gap of 0.5 eV, has (+1/−1) at 0.33 eV. That puts (+1/−1) 0.21 eV below HSE06's conduction-band bottom.", "At a charge of −1, it has 7 Te at 3.05 to 3.67 Å, where Bi had 7 Te at 2.95 to 3.83 Å. At a charge of +1, it has 7 Te at 3.15 to 3.76 Å, where Bi had 7 Te at 2.95 to 3.83 Å.", "The remaining notes are on the crystal's structure and ground state.", "The crystal lies 66 meV per atom above another structure of this formula, a measured one (COD 9012064) in space group R-3m."]}, "run_times": {"this_property": ["Our DFT code, r²SCAN DFPT permittivity and Born charges with their ground state (10 atoms, 120 k-points, further k-points of its own for the field's response): 3.1 min on 16 vCPUs (AMD EPYC).", "Our DFT code, RPA@r²SCAN dielectric matrix at one q-point with its ground state (10 atoms, 3 k-points, 1,446 empty bands, 150 eV screening cutoff): 52 s on 16 vCPUs (AMD EPYC).", "Our DFT code, DD-RSH-CAM single point (10 atoms, 60 k-points): 3.7 min on 16 vCPUs (AMD EPYC).", "Our DFT code, DD-RSH-CAM's screened stand-in single point with band energies (10 atoms, 60 k-points, bands at 7 k-points): 6.4 min on 16 vCPUs (AMD EPYC).", "Our DFT code, r²SCAN single point, 2 runs (10 atoms): 9 s (36 k-points) and 16 s (120 k-points) on 4 vCPUs (AMD EPYC).", "Our DFT code, r²SCAN single point with band energies, 3 runs (10 atoms, 81 k-points): from 9 s (bands at 47 k-points) to 14 s (bands at 132 k-points) on 16 vCPUs, summing to 35 s.", "Our DFT code, r²SCAN single point with band energies, 2 runs (10 atoms): 14 s (60 k-points, bands at 4 k-points) and 16 s (81 k-points, bands at 20 k-points) on 4 vCPUs (AMD EPYC).", "Our DFT code, HSE06 single point with band energies (10 atoms, 60 k-points, bands at 8 k-points): 5.0 min on 16 vCPUs (Intel Xeon).", "Our DFT code, r²SCAN DFPT permittivity and Born charges with their ground state (10 atoms, 30 k-points): 2.4 min on 16 vCPUs (AMD EPYC).", "Our DFT code, r²SCAN DFPT Γ-point phonons with their ground state (10 atoms, 30 k-points): 7.5 min on 16 vCPUs (AMD EPYC).", "pydefect, finite-size charge corrections, 9 runs: 2 to 4 s each on 4 vCPUs, summing to 24 s.", "Its runs, timed or not, include those on the perfect crystal, and the semilocal search for the defect's structures."]}}